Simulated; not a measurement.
{"formula": "MgF2", "space_group": "P4_2/mnm", "property": "the elastic constants, and the bulk, shear and Young's moduli", "method": {"name": "small strains, starting from the crystal as relaxed in RPBE", "program": "our DFT code", "run_in": "RPBE", "as_run": ["Our DFT code strained the relaxed crystal, in RPBE."], "in_general": "The cell is strained slightly along each independent direction, its atoms are relaxed, and the elastic constants are read from the stresses, in the ground state's own method and magnetic order. The moduli are Hill's means for a dense polycrystal at 0 K. They say how a perfect crystal gives at first, and nothing of when it yields or breaks. Our DFT code, VASP or ABINIT gives the forces and stresses, and our own scripts fit the constants to them. Outside our DFT code they also relax the atoms, and they correct VASP's stress for its cutoff."}, "notes": ["Our DFT code strained the relaxed crystal, in RPBE."], "structure": {"cell": {"a": 4.779, "c": 3.134}, "sites": [["Mg", "2a", 0, 0, 0], ["F", "4f", 0.3042, 0.3042, 0]], "relaxed_in": "RPBE", "starting_structure": "a measured one from the Crystallography Open Database"}, "values": {"bulk_modulus_in_GPa": 81, "shear_modulus_in_GPa": 46, "Young's_modulus_in_GPa": 117}, "notes_on_the_results": {"notes": ["Elastic constants in GPa (atoms relaxed under strains of about 1%, x along a and y in the plane of a and b): C₁₁ = 113, C₁₂ = 64.9, C₁₃ = 50.5, C₃₃ = 173, C₄₄ = 47.2, C₆₆ = 75.4.", "A polycrystal, by Hill's mean: bulk modulus 80.6 GPa, shear modulus 46.4 GPa, Young's modulus 117 GPa, Poisson's ratio 0.26."]}, "run_times": {"this_calculation": ["Our DFT code, RPBE relaxation in a fixed cell for the elastic constants, 4 runs (6 atoms, 250 k-points, 3 steps): 4 to 9 s each on 4 vCPUs (Intel Xeon), summing to 22 s."]}}